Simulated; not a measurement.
{"formula": "La5SiTe4", "space_group": "I4/m", "property": "plasma frequency and Fermi velocity", "method": {"name": "r²SCAN+rVV10", "program": "The DFT code and BoltzTraP2 26.3.1", "known_error": "In our tests on 28 metals, its plasma frequencies missed the measured ones by 13% in the median and were mostly too high, most of all in the magnets Fe and FeSn, at 1.7 and 2.6 times the measured."}, "notes": ["BoltzTraP2 interpolated the bands from 644 irreducible k-points. The sums over the Fermi surface are at 300 K, without spin–orbit coupling. The plasma frequency is Drude's, unscreened. All electrons are taken to have one mean free path λ, which isn't calculated. Correlations that make electrons heavier are left out."], "values": {"plasma_frequency_eV": 3.8, "rms_fermi_velocity_1e5_m_per_s": 5.95, "resistivity_times_mean_free_path_1e-16_ohm_m2": 20.8, "lowest_plasma_frequency_eV": 3.65, "highest_plasma_frequency_eV": 4.09, "resistivity_times_mean_free_path_along_best_axis_1e-16_ohm_m2": 18.6, "resistivity_times_mean_free_path_along_worst_axis_1e-16_ohm_m2": 22.1}, "structure": {"cell": {"a": 10.171, "c": 6.416}, "sites": [["La", "2a", 0, 0, 0], ["La", "8h", 0.2199, 0.4039, 0], ["Si", "2b", 0, 0, 0.5], ["Te", "8h", 0.0937, 0.6961, 0]], "relaxed_in": "r²SCAN+rVV10", "starting_structure": "a calculated one from the Alexandria database"}, "ground_state": {"method": "r²SCAN+rVV10", "program": "dft", "energy_above_hull_meV_per_atom": 9, "magnetic_order": "none"}, "notes_on_the_results": {"notes": ["The plasma frequency is 3.65 eV in the ab plane and 4.09 along c, with a root mean square of 3.80. On their own k-mesh, these sums have 0.52 states per eV and atom at the Fermi level.", "The resistivity times λ is 22.1 × 10⁻¹⁶ Ω m² in the ab plane and 18.6 along c, with a harmonic mean of 20.8."]}, "run_times": {"this_property": ["r²SCAN+rVV10 single point with band energies, 7 runs (10 atoms, 160 k-points): from 9 s (bands at 42 k-points) to 37 s (bands at 644 k-points) on 16 vCPUs (AMD EPYC), summing to 2.8 min.", "BoltzTraP2, band interpolation and Boltzmann transport, 4 runs (10 atoms, 5 bands): from 3 s (42 irreducible k-points) to 5 s (644 irreducible k-points) on 4 vCPUs (Intel Xeon), summing to 15 s.", "Together these used 45 vCPU-minutes."]}}